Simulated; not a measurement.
{"material": "amorphous In₃₈Al₂₅Zn₁₉Sn₁₈ oxide", "family": "amorphous oxide semiconductors", "design": {"base": "In", "second": "Sn", "second_percent": 18, "third": "Zn", "third_percent": 19, "fourth": "Al", "fourth_percent": 25}, "nominal_atomic_percent": {"Al": 10.02, "In": 15.23, "O": 59.92, "Sn": 7.21, "Zn": 7.62}, "method": "One cell of this glass, which learned potentials quenched from the melt and DFT then relaxed. One cell's values scatter about the glass's. Springs kept the hot anions from pairing. So fast a quench leaves more disorder than a real glass has, and the composition may really crystallise or unmix. VASP then calculated the cells in r²SCAN+rVV10 at one k-point, without spin. A cell counts as relaxed if no force is over 0.15 eV/Å. A learned potential proposes how the ions follow a strain or a field, and directions in which it slides are pinned. That can leave one cell's modulus a fifth too high. The moduli are Voigt's averages, an upper bound. Neighbours are counted within 1.32 times the cation's usual distance to its three nearest anions, and their means are over the cations. The mean bond length averages each kind of bond's median. The formation energy is from the elements' crystals and molecules, whose runs had their own cutoff and k-meshes, with no correction. The electrons' responses are plain r²SCAN's. ε∞ is from our DFT code, by perturbation theory on a 3×3×3 mesh, with the cells as VASP had relaxed them. The ions' part of κ is VASP's, with Born charges from a finite field at one k-point. The spectrum is VASP's, of independent electrons on a 3×3×3 mesh, with the empty bands raised by HSE06's shift. Tauc's line is fitted where α is 30,000 to 200,000 per cm, and no gap is given where it ends well below the cells' lowest transitions. The index is at 633 nm, from our DFT code's ε∞, with that spectrum's dispersion.", "check_against_measurements": {"summary": "Against measurements on dense films and bulk glasses of oxides and oxynitrides, this method's mean error, and its root-mean-square error in a change, were: density 1% low and 5% (45 cases); Young's modulus 18% low and 21% (29 cases); index 1% high and 3% (34 cases); dielectric constant κ 3% low and 37% (76 cases); Tauc gap 13% low and 23% (31 cases, and 1 with no value). Over amorphous materials of all sorts, they were 1% high and 2% for 50 bond lengths, and 1% high and 13% for 53 coordination numbers. No formation energy or thermal conductivity was compared. Those cases had ε∞ from VASP's finite field at one k-point, so the index and κ with our DFT code's ε∞ haven't been compared with measurements.", "properties": {"density": {"bar": "met", "least_change_taken_as_resolved": "12%"}, "Young's modulus": {"bar": "missed, with an error in a change of 21% (23% among films), against a bar of 11% and 64% for predicting no change", "least_change_taken_as_resolved": "26%"}, "refractive index": {"bar": "missed, with an error in a change of 4.1% among films, against a bar of 3.5% and 19% for predicting no change", "least_change_taken_as_resolved": "7%"}, "dielectric constant κ": {"bar": "missed, with an error in a change of 37% (45% among films), against a bar of 15% and 90% for predicting no change", "least_change_taken_as_resolved": "57%"}, "mean bond length": {"bar": "missed, with an error in a change of 2.7% among films, against a bar of 2% and 22% for predicting no change", "least_change_taken_as_resolved": "4%"}, "mean coordination number": {"bar": "missed, with an error in a change of 13% (15% among films), against a bar of 10% and 69% for predicting no change", "least_change_taken_as_resolved": "17%"}}}, "atoms_in_the_cell": {"Al": 10, "In": 14, "O": 57, "Sn": 7, "Zn": 7}, "density_g_per_cm3": 5.719, "youngs_modulus_gpa": 109.372, "mean_coordination": 5.026, "mean_bond_length_angstrom": 2.016, "formation_energy_ev_per_atom": -2.121, "static_dielectric_constant": 13.564, "refractive_index": 2.003, "bulk_modulus_gpa": 99.476, "shear_modulus_gpa": 41.531, "electronic_dielectric_constant": 3.854, "hse06_gap_between_levels_at_gamma_ev": 2.765, "failures": [], "structure_from_the_learned_potential": {"cubic_cell_side_angstrom": 10.613, "positions_angstrom": {"Al": [[6.254, 7.557, 3.537], [9.248, 0.835, 4.747], [5.875, 4.562, 1.005], [6.335, 4.341, 3.902], [2.019, 3.905, 8.084], [3.783, 9.153, 8.995], [6.663, 9.736, 8.929], [0.816, 3.517, 3.019], [8.494, 10.426, 0.111], [3.724, 0.23, 1.143]], "In": [[4.12, 9.626, 4.356], [4.101, 1.637, 8.622], [4.282, 6.908, 6.463], [1.643, 9.514, 6.814], [8.632, 2.75, 2.069], [1.865, 6.892, 8.708], [9.192, 8.768, 2.951], [7.79, 6.544, 7.228], [9.436, 3.695, 6.18], [1.259, 6.201, 5.627], [7.555, 2.677, 8.919], [0.693, 6.333, 1.497], [6.437, 2.018, 5.833], [3.427, 5.743, 3.38]], "O": [[8.728, 10.295, 6.007], [9.105, 3.238, 10.329], [0.853, 5.099, 9.104], [8.312, 2.09, 6.883], [5.908, 6.322, 0.696], [4.577, 0.558, 2.691], [5.452, 8.147, 5.115], [8.583, 6.859, 9.105], [4.258, 4.029, 1.743], [6.928, 3.967, 2.272], [0.069, 2.114, 1.911], [7.726, 4.521, 4.924], [7.251, 9.087, 10.477], [1.432, 4.279, 1.438], [0.808, 3.521, 6.812], [1.707, 4.802, 4.042], [7.776, 7.0, 2.674], [1.659, 2.622, 9.543], [2.642, 5.552, 7.163], [3.889, 1.688, 0.153], [2.799, 6.65, 1.646], [10.502, 7.139, 3.315], [3.019, 2.462, 7.095], [1.998, 10.454, 1.442], [10.203, 10.353, 3.761], [3.813, 7.383, 9.479], [5.482, 5.865, 3.726], [4.873, 8.298, 2.633], [6.932, 8.637, 7.602], [2.431, 10.582, 5.127], [10.112, 0.354, 9.828], [3.521, 8.654, 7.271], [2.939, 7.241, 4.823], [0.749, 7.716, 7.121], [9.674, 9.336, 1.027], [5.751, 2.631, 7.766], [3.543, 4.206, 9.202], [7.799, 0.965, 1.268], [5.242, 3.142, 4.531], [1.01, 7.69, 10.47], [4.197, 9.458, 0.215], [2.106, 2.245, 3.682], [9.396, 5.947, 0.779], [0.526, 0.614, 6.954], [10.37, 2.231, 4.799], [5.817, 5.813, 7.213], [2.145, 9.9, 9.057], [8.474, 4.502, 7.956], [7.81, 1.608, 3.997], [9.904, 5.679, 5.745], [7.773, 0.514, 9.064], [5.047, 10.386, 8.655], [6.264, 3.878, 10.084], [9.791, 4.308, 3.05], [5.67, 0.135, 5.489], [7.932, 7.377, 5.283], [7.223, 9.33, 3.577]], "Sn": [[8.952, 5.913, 3.981], [7.072, 9.269, 5.708], [0.833, 9.65, 10.587], [9.524, 5.142, 9.578], [2.876, 3.494, 0.318], [1.575, 1.9, 5.782], [4.357, 7.564, 0.826]], "Zn": [[5.31, 4.573, 8.51], [7.82, 7.23, 0.343], [0.107, 2.146, 10.513], [4.015, 2.382, 3.312], [9.361, 0.514, 7.728], [1.001, 0.65, 2.897], [6.672, 0.437, 2.782]]}}, "structure_relaxed_by_dft": {"cubic_cell_side_angstrom": 10.579, "positions_angstrom": {"Al": [[6.247, 7.534, 3.551], [9.236, 0.845, 4.77], [5.853, 4.529, 1.004], [6.298, 4.328, 3.902], [2.02, 3.905, 8.05], [3.769, 9.129, 8.945], [6.642, 9.686, 8.908], [0.799, 3.483, 3.031], [8.46, 10.393, 0.116], [3.729, 0.231, 1.137]], "In": [[4.103, 9.608, 4.326], [4.096, 1.626, 8.592], [4.268, 6.878, 6.42], [1.628, 9.49, 6.759], [8.601, 2.732, 2.066], [1.868, 6.866, 8.678], [9.168, 8.751, 2.964], [7.781, 6.499, 7.178], [9.406, 3.684, 6.156], [1.226, 6.201, 5.6], [7.53, 2.652, 8.889], [0.701, 6.313, 1.5], [6.418, 2.023, 5.81], [3.406, 5.701, 3.376]], "O": [[8.704, 10.236, 5.996], [9.063, 3.221, 10.32], [0.847, 5.079, 9.078], [8.304, 2.054, 6.837], [5.886, 6.278, 0.689], [4.577, 0.559, 2.679], [5.413, 8.138, 5.104], [8.545, 6.825, 9.069], [4.243, 4.005, 1.757], [6.899, 3.951, 2.28], [0.066, 2.086, 1.91], [7.689, 4.492, 4.922], [7.229, 9.044, 10.457], [1.427, 4.254, 1.455], [0.808, 3.528, 6.779], [1.684, 4.773, 4.051], [7.748, 6.98, 2.643], [1.66, 2.608, 9.494], [2.634, 5.53, 7.12], [3.881, 1.69, 0.156], [2.806, 6.611, 1.632], [10.482, 7.119, 3.33], [3.015, 2.468, 7.078], [2.01, 10.417, 1.442], [10.191, 10.313, 3.794], [3.816, 7.366, 9.439], [5.455, 5.853, 3.747], [4.873, 8.278, 2.622], [6.923, 8.589, 7.582], [2.423, 10.562, 5.084], [10.073, 0.344, 9.773], [3.494, 8.625, 7.23], [2.907, 7.23, 4.782], [0.733, 7.697, 7.104], [9.657, 9.338, 1.045], [5.734, 2.623, 7.732], [3.52, 4.243, 9.19], [7.747, 0.973, 1.252], [5.198, 3.14, 4.531], [1.021, 7.674, 10.441], [4.203, 9.436, 0.197], [2.119, 2.245, 3.653], [9.374, 5.917, 0.792], [0.518, 0.627, 6.883], [10.358, 2.252, 4.747], [5.806, 5.792, 7.177], [2.141, 9.892, 9.018], [8.439, 4.456, 7.936], [7.797, 1.601, 3.988], [9.826, 5.695, 5.759], [7.737, 0.505, 9.042], [5.038, 10.347, 8.598], [6.237, 3.836, 10.056], [9.747, 4.29, 3.048], [5.634, 0.15, 5.474], [7.847, 7.341, 5.219], [7.198, 9.308, 3.575]], "Sn": [[8.912, 5.891, 3.958], [7.029, 9.249, 5.701], [0.839, 9.63, 10.552], [9.487, 5.117, 9.555], [2.856, 3.484, 0.317], [1.596, 1.919, 5.743], [4.358, 7.546, 0.821]], "Zn": [[5.296, 4.569, 8.485], [7.79, 7.183, 0.366], [0.113, 2.138, 10.48], [4.018, 2.394, 3.253], [9.347, 0.488, 7.722], [1.025, 0.628, 2.916], [6.641, 0.436, 2.772]]}}, "run_times": ["r²SCAN response to a field in our DFT code, 4 runs (95 to 102 atoms): 24 to 28 s each on one H100."]}